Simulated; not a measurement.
{"formula": "GeF3", "space_group": "R-3", "property": "effective masses", "method": {"name": "r²SCAN without spin–orbit coupling or phonons, as the bare bands' conductivity masses, averaged over each edge's carriers at 300 K", "program": "The DFT code and BoltzTraP2 26.3.1", "known_error": "We have no test on bands as narrow as its holes', whose masses depend strongly on the functional, and whose real carriers often hop as small polarons, while in our tests the electrons' masses of 12 semiconductors were 8% off HSE06's."}, "notes": ["A carrier's mass is the harmonic mean over directions.", "The distance to the next band is the least at one k-point, among the states within 0.1 eV of the edge.", "Coordinates of k are in the reciprocal axes of the conventional cell.", "The remaining notes are on the crystal's structure and ground state.", "The gap of a halide in r²SCAN is typically 25 to 35% too narrow, by our tests."], "structure": {"cell": {"a": 5.156, "c": 14.161}, "sites": [["Ge", "3a", 0, 0, 0], ["Ge", "3b", 0, 0, 0.5], ["F", "18f", 0.0084, 0.2897, 0.0738]], "relaxed_in": "r²SCAN", "starting_structure": "a calculated one from the Open Quantum Materials Database"}, "values": {"electron_mass_mₑ": 0.89, "electron_masses_by_direction_mₑ": {"in the ab plane": 1.0, "along c": 0.72}, "electron_density_of_states_mass_mₑ": 2.0, "effective_density_of_conduction_states_at_300_K_per_cm3": 6.9e+19, "conduction_bottom_at": "zone-boundary point k = (0.5, 0, 0.5)", "distance_to_the_next_conduction_band_eV": 1.6, "hole_mass_mₑ": 3.4, "hole_masses_by_direction_mₑ": {"in the ab plane": 5.3, "along c": 2.0}, "hole_density_of_states_mass_mₑ": 13, "effective_density_of_valence_states_at_300_K_per_cm3": 1.2e+21, "valence_top_at": "near k = (0.4, −0.39, 1.29)", "distance_to_the_next_valence_band_eV": 2.12}, "ground_state": {"method": "r²SCAN", "program": "dft", "energy_above_hull_meV_per_atom": 14, "magnetic_order": "none"}, "notes_on_the_results": {"notes": ["The valence band comes within 0.02 eV of its top at a point near k = (0, 0.39, 1.32) too.", "The remaining notes are on the crystal's structure and ground state.", "The crystal's relaxation began in space group P-1 with 8 atoms in the primitive cell, and ended within 0.03 Å of the higher symmetry of space group R-3."]}, "run_times": {"this_property": ["r²SCAN single point with band energies, 5 runs (8 atoms, 100 k-points): from 4 s (bands at 260 k-points) to 8 s (bands at 302 k-points) on 16 vCPUs (AMD EPYC), summing to 32 s.", "r²SCAN single point with band energies (8 atoms, 100 k-points, bands at 1 k-point): 6 s on 4 vCPUs (AMD EPYC).", "BoltzTraP2, band interpolation and Boltzmann transport (8 atoms, 2 bands, 782 irreducible k-points): 23 s on 4 vCPUs (AMD EPYC).", "Together these used 10 vCPU-minutes."]}}